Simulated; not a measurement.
{"formula": "Ba3Gd2P4S16", "space_group": "Pbcn", "property": "relaxed structure and ground state", "method": {"name": "vdW-DF-cx", "program": "VASP 6.6.1", "in_general": "The crystal is relaxed with density functional theory in VASP, a plane-wave PAW code, using vdW-DF-cx, a nonlocal van der Waals functional, with spin. DFT starts from a learned potential's guess (PET-MAD or PET-OMat) where that lies near the starting structure, and from the starting structure too where the guess goes far. A few collinear magnetic orders are tried wherever a moment survives, and the relaxation keeps the starting symmetry unless such an order lowers it. All this is at 0 K, for perfectly ordered crystals, without zero-point energy, spin–orbit coupling or a Hubbard U. VASP gives the energies, forces and stresses, and our own optimiser moves the atoms and the cell, with the stress corrected for the finite cutoff."}, "values": {"volume_Å3_per_atom": 24.33, "density_g_per_cm3": 3.72, "formation_energy_eV_per_atom": -1.256, "band_gap_eV": 1.5, "least_direct_gap_eV": 1.5, "magnetic_order": "antiferromagnetic", "net_spin_moment_μB_per_formula_unit": 0.0, "largest_atomic_spin_moment_μB": 6.89}, "structure": {"cell": {"a": 18.961, "b": 10.202, "c": 12.577}, "sites": [["Ba", "4c", 0, 0.119, 0.25], ["Ba", "8d", 0.2287, 0.2148, 0.6131], ["Gd", "8d", 0.0742, 0.3709, 0.8878], ["P", "8d", 0.1039, 0.4961, 0.1396], ["P", "8d", 0.1308, 0.0564, 0.9539], ["S", "8d", 0.0156, 0.3865, 0.1004], ["S", "8d", 0.0301, 0.1159, 0.9155], ["S", "8d", 0.0697, 0.3152, 0.6679], ["S", "8d", 0.1462, 0.0649, 0.1174], ["S", "8d", 0.1497, 0.1256, 0.3962], ["S", "8d", 0.1545, 0.4333, 0.2711], ["S", "8d", 0.1713, 0.4937, 0.5134], ["S", "8d", 0.1942, 0.2033, 0.8887]], "relaxed_in": "vdW-DF-cx", "starting_structure": "a measured one from the Crystallography Open Database", "before_relaxation": {"space_group": "Pbcn", "cell": {"a": 19.127, "b": 10.28, "c": 12.648}, "sites": [["Ba", "4c", 0, 0.1196, 0.25], ["Ba", "8d", 0.2279, 0.2108, 0.6111], ["Gd", "8d", 0.0737, 0.3714, 0.8871], ["P", "8d", 0.1032, 0.4957, 0.1396], ["P", "8d", 0.131, 0.0597, 0.9517], ["S", "8d", 0.0167, 0.3871, 0.1005], ["S", "8d", 0.032, 0.1165, 0.9139], ["S", "8d", 0.0699, 0.3188, 0.6674], ["S", "8d", 0.1464, 0.0685, 0.1126], ["S", "8d", 0.1505, 0.1185, 0.3946], ["S", "8d", 0.1529, 0.4325, 0.2688], ["S", "8d", 0.1688, 0.4931, 0.5148], ["S", "8d", 0.193, 0.205, 0.8859]]}}, "measured": ["The calculation began from the structure of COD 4000672 (Klawitter et al., Chemistry of Materials, 2005, doi:10.1021/cm051860n)."], "notes_on_the_results": {"notes": ["Relaxed Ba₃Gd₂P₄S₁₆: space group Pbcn, 100 atoms in the primitive cell, 24.33 Å³ per atom, 3.72 g/cm³", "Neighbours: Ba1 has 8 S at 3.23 to 3.38 Å. Ba2 has 9 S at 3.20 to 3.53 Å. Gd has 8 S at 2.75 to 3.01 Å. P1 and P2 have 4 S at 2.02 to 2.09 Å. S1 and S3 have 1 P at 2.06 to 2.07 Å, 2 Gd at 2.82 to 3.01 Å and 1 Ba at 3.26 to 3.33 Å. S2 and S6 have 1 P at 2.02 to 2.06 Å, 1 Gd at 2.75 to 2.91 Å and 1 Ba at 3.23 to 3.34 Å. S4 has 1 P at 2.08 Å and 3 Ba (1 at 3.25, 1 at 3.27 and 1 at 3.28 Å). S5 has 1 P at 2.03 Å and 2 Ba at 3.24 and 3.38 Å. S7 and S8 have 1 P at 2.04 to 2.09 Å, 1 Gd at 2.79 to 2.85 Å and 2 Ba at 3.20 to 3.53 Å. The shortest Ba–P distance is 3.80 Å.", "Formation energy: −1.256 eV per atom, from bcc Ba (space group Im-3m), hcp Gd (space group P6_3/mmc, antiferromagnetic in vdW-DF-cx, unlike the real metal), black P (space group Cmce; measured enthalpies usually start from red P or else from white P, which lies higher) and orthorhombic S₈ (space group Fddd).", "Magnetism: antiferromagnetic, with no net moment. Spins are parallel out to 4.46 Å, and opposed in all of the Gd–Gd pairs at 4.78 Å. The spins form alternating (010) layers, 2.5 to 2.6 Å apart. The moments within atomic spheres, whose radii are about 0.4 of each atom's shortest bond and so grow with it, are Gd ±6.89 μB. A doubled cell would be over our limit of 80 atoms, so spins that are one cell apart were parallel in every start.", "This is the lowest state found from five collinear starts. On the structure relaxed from parallel spins, rougher runs with fewer k-points give the states these energies in meV per Gd, by the share of Gd–Gd pairs that are opposed: none at 4.46 Å, all at 4.78 Å and all at 8.39 Å, −0.5; this order (none at 4.46 Å, all at 4.78 Å and none at 8.39 Å), −0.5; all at 4.46 Å, all at 4.78 Å and all at 8.39 Å, −0.3; all at 4.46 Å, all at 4.78 Å and none at 8.39 Å, −0.3; parallel, 0. With the full k-points, and relaxed only where that promised a gain, this state lies 0.5 meV per Gd below parallel spins. Relaxing this order promised next to no gain, so its structure is the one to which the parallel start relaxed.", "Band gap (vdW-DF-cx): 1.50 eV, direct, at Γ."]}, "run_times": {"this_calculation": ["The learned potential PET-OMat, first guess at the structure, which DFT may not use (100 atoms): 11 s on 4 vCPUs (AMD EPYC).", "VASP, vdW-DF-cx single point, 8 runs (100 atoms, spin-polarised): from 29 min (4 k-points, light settings) to 2.5 h (12 k-points) on 32 vCPUs (AMD EPYC), summing to 9.1 h.", "The learned potential PET-OMat, finite-difference Hessian to precondition DFT's relaxation (100 atoms): 25 s on 4 vCPUs (AMD EPYC).", "VASP, vdW-DF-cx relaxation (100 atoms, 4 k-points, spin-polarised, 5 steps): 4.0 h on 32 vCPUs (AMD EPYC).", "VASP, vdW-DF-cx single point with band energies (100 atoms, 12 k-points, bands at 29 k-points, spin-polarised): 6.6 h on 32 vCPUs (AMD EPYC).", "Together these used 634 vCPU-hours."]}}